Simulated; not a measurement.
{"formula": "Y3Ga7Al2", "space_group": "Cmmm", "property": "orbital make-up of the electronic states", "method": {"name": "r²SCAN, with Löwdin's projections of the states", "program": "our DFT code", "known_error": "In our tests on 61 crystals, our DFT code and VASP agreed within 0.05 eV on a centre and 1 point on a share nine times in ten, but another choice of orbitals often changes a share by 10 to 60% of itself, and typically moves a centre by 0.1 eV, or by 0.3 for an early metal's d and 0.7 for a metal's p."}, "notes": ["Our DFT code projects the states on free atoms' orbitals, made orthogonal by Löwdin's method, and our own script averages over energy, so counts and shares are approximate.", "A shell's centre is the mean energy of the middle 80% of its filled states, over all its element's atoms, and its marks are the means around their 10% and 90% points. Its count includes its share of the bonds, so a formally empty shell has one too.", "Energies are from the Fermi level, and states are counted down to −17 eV. A shell may have gaps between its marks, so its centre is a mean and needn't be a level. Weight in a distant band can pull a mark far out, and the centre too.", "Densities of states are of both spins, and are converged to about 5%, except beside narrow peaks and in dips. Those at the Fermi level are averaged over about 0.1 eV, so beside a steep edge they take in its tail.", "The rest of the states lies in shells that aren't named, such as most elements' outer s, or in no orbital, as between the atoms. Most metals' empty p shells aren't projected on, so their neighbours' counts and shares take in part of that weight.", "The d shell of Y is wide enough to take in part of the neighbours' states, so its weight in the filled states and at the Fermi level can be too high."], "structure": {"cell": {"a": 4.174, "b": 26.946, "c": 4.186}, "sites": [["Y", "2a", 0, 0, 0], ["Y", "4j", 0, 0.3162, 0.5], ["Ga", "2c", 0.5, 0, 0.5], ["Ga", "4i", 0, 0.2277, 0], ["Ga", "4i", 0, 0.4175, 0], ["Ga", "4j", 0, 0.0822, 0.5], ["Al", "4i", 0, 0.1369, 0]], "relaxed_in": "r²SCAN", "starting_structure": "a calculated one from the Alexandria database"}, "values": {"filled_shells": {"Y 4d": {"electrons_per_atom": 2.2, "centre_eV": -2.34, "lower_mark_eV": -6.9, "upper_mark_eV": -0.4}, "Ga 4s": {"electrons_per_atom": 1.0, "centre_eV": -6.59, "lower_mark_eV": -9.7, "upper_mark_eV": -2.2}, "Ga 4p": {"electrons_per_atom": 2.1, "centre_eV": -3.28, "lower_mark_eV": -8.0, "upper_mark_eV": -0.8}, "Al 3p": {"electrons_per_atom": 2.1, "centre_eV": -4.11, "lower_mark_eV": -8.5, "upper_mark_eV": -1.3}}, "states_at_the_fermi_level_per_eV_per_atom": 0.29, "mean_states_per_eV_per_atom_in_ranges_from_the_fermi_level": {"−1.5 to 0 eV": 0.41, "−0.3 to 0 eV": 0.34, "0 to 0.3 eV": 0.28, "0 to 1.5 eV": 0.35}, "shares_at_the_fermi_level_percent": {"Y 4d": 40, "Ga 4p": 36, "Ga 4s": 11, "Al 3p": 8, "the rest": 4}, "states_at_the_fermi_level_per_eV_per_atom_of_its_element": {"Y 4d": 0.46, "Ga 4s": 0.055, "Ga 4p": 0.18, "Al 3p": 0.13}}, "ground_state": {"method": "r²SCAN", "program": "our DFT code", "energy_above_hull_meV_per_atom": 61, "magnetic_order": "none"}, "notes_on_the_results": {"notes": ["Within 1.5 eV of the Fermi level the density of states, per eV and atom and averaged over about 0.1 eV, is highest (0.56) at +1.45 eV. Within 1.5 eV of the Fermi level it is lowest (0.18) at +0.65 eV."]}, "run_times": {"this_property": ["Our DFT code, r²SCAN single point with density of states (12 atoms, 9×9×9 k-mesh, 16×16×16 k-mesh for the density of states): 63 s on 16 vCPUs (AMD EPYC)."]}}